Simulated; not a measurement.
{"formula": "Zr2Ge", "space_group": "P-62m", "property": "relaxed structure and formation energy", "method": {"name": "r²SCAN", "program": "dft", "known_error": "On alloys and other crystals with few anions or none in our tests, it missed measured formation enthalpies by 0.05 eV per atom and volumes by 1.5% on average. Its competing phases and elements may have used any of our builds. Put on one zero, their energies agreed within 0.13 meV per atom in nine of ten, but about one magnetic run in fifty ended in another state."}, "notes": ["A learned potential took the relaxation's first steps, and DFT finished it. No distortion of lower symmetry was looked for, except any that an order of spins or orbitals brings, so the crystal may be unstable against one.", "The hull is built from a list of measured and predicted phases of these elements, in the same method. Most of those were relaxed by a learned potential and then loosely by DFT, which in a few left the potential's cell as it was.", "In our tests the cohesive energies of 22 transition metals missed by 0.4 eV per atom on average, and a compound carries its elements' errors in proportion.", "The states at the Fermi level are averaged over about 0.1 eV.", "A label such as Zr1 counts that element's sites, in the structure's order.", "The formation energy is relative to ω-Zr (lower in r²SCAN than its usual form) and diamond Ge."], "structure": {"cell": {"a": 7.446, "c": 3.814}, "sites": [["Zr", "3f", 0.4048, 0, 0], ["Zr", "3g", 0.7433, 0, 0.5], ["Ge", "1a", 0, 0, 0], ["Ge", "2d", "1/3", "2/3", 0.5]], "relaxed_in": "r²SCAN", "before_relaxation": {"source": "a calculated one from the Alexandria database", "space_group": "P-62m", "cell": {"a": 7.47, "c": 3.821}, "sites": [["Zr", "3f", 0.4042, 0, 0], ["Zr", "3g", 0.7421, 0, 0.5], ["Ge", "1a", 0, 0, 0], ["Ge", "2d", "1/3", "2/3", 0.5]]}}, "values": {"formation_energy_eV_per_atom": -0.779, "energy_above_hull_meV_per_atom": 28, "cohesive_energy_eV_per_atom": 5.87, "band_gap_eV": 0.0, "states_at_fermi_level_per_eV_per_atom": 0.52, "unenhanced_sommerfeld_coefficient_mJ_per_K2_per_mol_of_atoms": 1.23, "density_g_per_cm3": 6.94, "volume_Å3_per_atom": 20.35, "magnetic_order": "none", "dimensions_of_bonding": 3, "is_polar": false, "nearest_neighbours_Å": {"Zr–Ge": 2.7}, "neighbours": {"Zr1": "5 Ge (4 at 2.96 and 1 at 3.01 Å) and 6 Zr (2 at 3.16 and 4 at 3.26 Å)", "Zr2": "4 Ge (2 at 2.70 and 2 at 2.81 Å) and 8 Zr (2 at 3.16, 4 at 3.26 and 2 at 3.31 Å)", "Ge1": "9 Zr (6 at 2.70 and 3 at 3.01 Å) [tricapped trigonal prism]", "Ge2": "9 Zr (3 at 2.81 and 6 at 2.96 Å)"}, "shortest_distances_of_other_pairs_Å": {"Ge–Ge": 3.81}, "lowest_mixture_of_other_formulas": [{"formula": "Zr5Ge3", "space_group": "P6_3/mcm", "share_of_atoms": 0.667, "formation_energy_eV_per_atom": -0.874, "structure_is_from": "the Materials Project"}, {"formula": "Zr3Ge", "space_group": "P4_2/n", "share_of_atoms": 0.333, "formation_energy_eV_per_atom": -0.597, "structure_is_from": "the Materials Project"}], "energy_above_that_mixture_meV_per_atom": 3}, "notes_on_the_results": {"notes": ["The crystal lies 28 meV per atom above another structure of this formula, one built by analogy with a form of Hf₂Ge, in space group I4/mcm. That structure has a formation energy of −0.806 eV per atom and 20.0 Å³ per atom, and is listed with 6 atoms in its primitive cell. On its own mesh of k-points, that structure's gap is zero in r²SCAN.", "No lower state came from starting with parallel spins."]}, "run_times": {"relaxation_and_ground_state": ["The learned potential PET-MAD, first guess at the structure, which DFT may not use (9 atoms): 13 s on 4 vCPUs (AMD EPYC).", "r²SCAN single point, 5 runs (9 atoms): from 9 s (225 k-points, light settings) to 23 s (637 k-points) on 4 vCPUs (AMD EPYC), summing to 77 s.", "r²SCAN relaxation (9 atoms, 250 k-points, 6 steps): 23 s on 4 vCPUs (AMD EPYC).", "r²SCAN single point with band energies (9 atoms, 270 k-points, bands at 128 k-points): 10 s on 16 vCPUs (AMD EPYC).", "Together these used 10 vCPU-minutes."]}}